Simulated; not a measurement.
{"formula": "MnPuO4(OH)2", "space_group": "Cm", "property": "magnetic ground state among collinear orders", "method": {"name": "r²SCAN", "program": "dft", "known_error": "On compounds of Ce, Yb and the actinides in our tests, it told rightly whether a magnet has a net moment or is an antiferromagnet in 29 of 41, and gave moments to 30 of 43 that have no magnetic order."}, "notes": ["The moments are spins alone, and a site's is that within a sphere whose radius is about 0.4 of its atom's shortest bond.", "A label such as O1 counts that element's sites, in the structure's order.", "The values with spin–orbit coupling rest on a further run, with no atom moved and the spins started along c. All the others leave it out. A small change in an actinide's spin doesn't show that the coupling matters little.", "A partly filled 5f shell has several states in r²SCAN, and a calculation can end in one that is up to 0.1 eV per atom above the lowest, with another gap and another ranking of the magnetic orders.", "The moments on plutonium are the spins alone, without the orbital moment, which opposes the spin and is usually as large or larger. The real moments on plutonium, and their order, may be quite different, or they may vanish.", "r²SCAN puts the filled 5f levels of plutonium too high and the empty ones too low, so the real gap may be much wider than r²SCAN's, as it was by 1.5 to 2 eV in our tests of three dioxides."], "caution": "Some of these results are doubtful; see the notes after them.", "values": {"magnetic_order": "ferromagnetic", "kind_of_order_is_decided_in_this_method": false, "net_moment_μB_per_formula_unit": 5.0, "magnetisation_T": 0.54, "site_moments_μB": {"Mn": 2.43, "Pu": 2.04, "O1": -0.12, "O2": -0.13, "O4": -0.04}, "with_spin_orbit": {"sizes_of_spin_moments_μB": {"Mn": 2.43, "Pu": 1.87}, "net_spin_moment_μB_per_formula_unit": 4.88}, "without_it_on_the_same_k_points": {"sizes_of_spin_moments_μB": {"Mn": 2.43, "Pu": 2.04}, "net_spin_moment_μB_per_formula_unit": 5.0}, "list_of_orders": [{"order": "parallel spins", "energy_meV_per_magnetic_atom": 0}, {"order": "spins opposed in all of the Mn–Pu pairs at 3.62 Å, none at 3.79 Å, none at 3.98 Å and all of the Mn–Mn pairs at 5.18 Å", "energy_meV_per_magnetic_atom": 2.5}, {"order": "spins opposed in half of the Mn–Pu pairs at 3.62 Å, none at 3.79 Å, all at 3.98 Å and all of the Mn–Mn pairs at 5.18 Å", "energy_meV_per_magnetic_atom": 6.0}, {"order": "Mn opposed to Pu (spins opposed in all of the Mn–Pu pairs at 3.62 Å, all at 3.79 Å, all at 3.98 Å and none of the Mn–Mn pairs at 5.18 Å)", "energy_meV_per_magnetic_atom": 57}]}, "structure": {"cell": {"a": 8.675, "b": 5.652, "c": 5.324, "beta": 123.8}, "sites": [["Mn", "2a", 0, 0, 0], ["Pu", "2a", 0.5012, 0, 0.4742], ["O", "2a", 0.2471, 0, 0.3485], ["O", "2a", 0.757, 0, 0.6222], ["O", "4b", 0.0755, 0.235, 0.8264], ["O", "4b", 0.4279, 0.2665, 0.1495], ["H", "4b", 0.2161, 0.2451, 0.9574]], "relaxed_in": "r²SCAN", "starting_structure": "a calculated one from the Alexandria database"}, "ground_state": {"method": "r²SCAN", "program": "dft", "energy_above_hull_meV_per_atom": 119}, "notes_on_the_results": {"notes": ["By their coarse meshes of k-points, the list's energies can be several meV off.", "The magnetic order is undecided, since the lowest states are too close to rank with confidence. One of them has opposed spins and no net moment, and the values are for another. The pairs that O bridges at over 140° are Mn–O–Pu at 3.61 to 3.98 Å (141 to 149°).", "This is the lowest state found from 13 collinear starts. The list's distances and energies, per Mn or Pu atom, are from rougher runs with fewer k-points, on the structure relaxed from parallel spins. With the two compared states relaxed and with the full k-points, the best other state lies 0.8 meV per Mn or Pu atom higher. The gap depends on the order: in r²SCAN and on the same k-points, another state, with opposed spins and no net moment, has a gap that is 0.38 eV wider. The list leaves out further states, from +19.4 up."]}}